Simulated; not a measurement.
{"formula": "Sr4Ti3O10", "space_group": "I4/mmm", "property": "core-level binding energy in X-ray photoemission", "of": {"line": "Sr 3d5/2"}, "method": {"name": "HSE06 without the valence electrons' spin–orbit coupling, with a core electron taken out of one atom in a supercell of 136 atoms, and the valence electrons relaxed (ΔSCF)", "program": "dft", "known_error": "In our tests without moments, this calculation in HSE06 put 15 measured lines of elements past Ti too low by 0.4 to 2.8 eV, so only differences between one element's crystals should be set against measurements."}, "notes": ["The hole leaves the supercell charged. The DFT code adds 0.33 eV for its periodic images, with the electrons' permittivity of 5.0 to 5.2 that it gives in r²SCAN.", "Counted from the valence band's top, an energy tells as much of that top as of the atom's charge, and a spectrum that is counted from the Fermi level would lie higher.", "The sites of Sr are numbered as the structure lists them, and a value without a site is the mean over its atoms.", "The energies are the calculation's own, with no measured line to set their scale. In the supercell, the DFT code's search for a lower state of the electrons was off. Satellites, vibrations and surfaces are left out.", "The remaining notes are on the crystal's structure and ground state.", "The gap in r²SCAN is typically 20 to 30% too narrow, by our tests."], "values": {"binding_energy_from_the_valence_band_top_eV": 129.66, "binding_energy_from_the_valence_band_top_by_site_eV": {"Sr1": 129.63, "Sr2": 129.69}, "counted_from": "the valence band's top"}, "structure": {"cell": {"a": 3.905, "c": 28.145}, "sites": [["Sr", "4e", 0, 0, 0.2976], ["Sr", "4e", 0, 0, 0.4315], ["Ti", "2a", 0, 0, 0], ["Ti", "4e", 0, 0, 0.1401], ["O", "4c", 0, 0.5, 0], ["O", "4e", 0, 0, 0.0694], ["O", "4e", 0, 0, 0.2093], ["O", "8g", 0, 0.5, 0.1389]], "relaxed_in": "r²SCAN", "starting_structure": "a calculated one from the Materials Project"}, "ground_state": {"method": "r²SCAN", "program": "dft", "energy_above_hull_meV_per_atom": 0, "magnetic_order": "none"}, "notes_on_the_results": {"notes": ["The same calculation in plain r²SCAN gives a mean of 131.72 eV. Part of that difference is the core's own, and alike in all of the element's crystals."]}, "run_times": {"this_property": ["HSE06 single point (17 atoms, 32 k-points): 14 s on 16 vCPUs (AMD EPYC).", "r²SCAN DFPT permittivity and Born charges with their ground state (17 atoms, 81 k-points, 81-point k-mesh for the density and further k-points of its own for the field's response): 18 s on 16 vCPUs (AMD EPYC).", "pydefect, image-charge correction: 3 s on 4 vCPUs (AMD EPYC).", "HSE06 ΔSCF core-level binding energy from a ground state and a spin-polarised core-hole run, 2 runs (136 atoms, 4 k-points): 57 to 88 min each on 32 vCPUs (Intel Xeon).", "r²SCAN single point (17 atoms, 32 k-points): 9 s on 4 vCPUs (AMD EPYC).", "r²SCAN ΔSCF core-level binding energy from a ground state and a spin-polarised core-hole run, 2 runs (136 atoms, 4 k-points): 3.8 to 4.1 min each on 16 vCPUs (AMD EPYC).", "Together these used 80 vCPU-hours."]}}